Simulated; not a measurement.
{"formula": "CaIn2S4", "space_group": "Cccm", "property": "point defect", "of": {"defect": "Ca vacancy"}, "method": {"name": "HSE06 supercell at one k-point, with the atoms held where r²SCAN left them after a search in PBEsol, and corrected for its size", "program": "VASP 6.6.1, with our DFT code for the band gap and the permittivities, and pydefect 0.10.1 for the correction"}, "notes": ["Charges from +4 to −2 were calculated, in a supercell of 56 atoms whose images lie 12.1 Å apart. There, at one mean-value k-point, away from Γ, VASP relaxed 47 defect structures with PBEsol, and then, with r²SCAN, the best at each charge that the defect held. A relaxation stops, often at its first step in the second functional, once it is predicted to gain under 4 meV more in the first or 8 meV in the second, and that gain is counted. One that runs out of steps may have up to 50 meV left. The size correction (after Kumagai and Oba) uses a static permittivity of 10.2 to 14.9 by axis.", "Only the nearest neighbours are listed, so longer bonds may be left out.", "The remaining notes are on the crystal's structure and ground state.", "The gap in r²SCAN is typically 20 to 30% too narrow, by our tests."], "caution": "Some of these results are doubtful; see the notes after them.", "structure": {"cell": {"a": 6.544, "b": 10.208, "c": 10.259}, "sites": [["Ca", "4a", 0, 0, 0.25], ["In", "8l", 0.0036, 0.2813, 0], ["S", "8k", 0.25, 0.25, 0.1818], ["S", "8l", 0.2117, 0.9292, 0]], "relaxed_in": "r²SCAN", "starting_structure": "a calculated one from the Open Quantum Materials Database"}, "values": {"host_band_gap_eV": 3.11, "stable_charges": [4, 2, 0, -2], "transition_levels": [{"charges": "+4/+2", "above_valence_band_eV": 0.56, "below_conduction_band_eV": 2.55}, {"charges": "+2/0", "above_valence_band_eV": 0.58, "below_conduction_band_eV": 2.53}, {"charges": "0/-2", "above_valence_band_eV": 1.14, "below_conduction_band_eV": 1.97}]}, "ground_state": {"method": "r²SCAN", "program": "our DFT code", "energy_above_hull_meV_per_atom": 41, "magnetic_order": "none"}, "notes_on_the_results": {"notes": ["VASP then ran HSE06 on eight of the defect's structures and on the perfect cell, with the atoms held. Those are the states that were stable in r²SCAN or might become so, and the hybrid hasn't tested any other charge. The valence-band top is the perfect cell's highest level, moved by r²SCAN's step from its k-point to the true top, and the gap of 3.1 eV is HSE06's by our DFT code.", "As the Fermi level rises through the gap, the defect's charge goes from +4 to +2, then 0, then −2. (+4/+2) lies 0.56 eV above the valence-band top and 2.55 eV below the conduction-band bottom. It takes more than one electron at once (negative U), and there the charge +3 lies 0.99 eV higher. (+2/0) lies 0.58 eV above the valence-band top and 2.53 eV below the conduction-band bottom. It takes more than one electron at once (negative U), and there the charge +1 lies 1.38 eV higher. (0/−2) lies 1.14 eV above the valence-band top and 1.97 eV below the conduction-band bottom. It takes more than one electron at once (negative U), and there the charge −1 lies 0.64 eV higher.", "Counting from the valence-band top, the study from r²SCAN's energies, in the same gap, has (+4/+2) at 0.49 eV; (+2/0) at 0.54 eV; (0/−2) at 1.07 eV.", "At a charge of −2, its 8 nearest S (at first 3.00 to 3.11 Å away) move about 0.1 Å outwards. At a charge of 0, one S atom nearby moves 1.7 Å, and then has 1 S at 2.10 Å and 1 In at 2.55 Å. At a charge of +2, one S atom nearby moves 2.2 Å, and then has 2 S at 2.04 to 2.13 Å. At a charge of +4, one S atom nearby moves 2.2 Å, and then has 2 S at 2.03 to 2.18 Å, while one other S atom moves 1.7 Å away from the site, and 5 atoms have between them formed 3 S–S bonds of 2.03 to 2.18 Å.", "At a charge of +4, +3 and +1 at least one starting structure didn't settle, or rearranged the whole cell, and is left out. At a charge of 0 or above, the vacancy's holes can bond the anions around it in many ways. So further starting structures brought those anions together, or moved one towards the empty site. The most promising new structures, if any, were also relaxed in r²SCAN, and count where it finds them clearly lower. A still lower one isn't ruled out.", "HSE06 often makes so wide a gap too narrow, by a few tenths of an eV or, in the widest, by over 2 eV, so levels may lie further from one edge or both than is given, and one just inside the true gap may be missed."], "on_the_method": {"known_error": "This sort of defect wasn't checked systematically, but donors' levels deeper than 0.1 eV were 0.3 eV from measured ones on average, and anion vacancies' 0.5 eV."}}, "run_times": {"this_property": ["Our DFT code, r²SCAN single point (14 atoms, 32 k-points): 16 s on 4 vCPUs (Intel Xeon).", "Our DFT code, HSE06 single point with band energies (14 atoms, 32 k-points, bands at 4 k-points): 4.3 min on 16 vCPUs (Intel Xeon).", "Our DFT code, r²SCAN single point with band energies (14 atoms, 75 k-points, bands at 4 k-points): 28 s on 4 vCPUs (Intel Xeon).", "Our DFT code, r²SCAN DFPT Γ-point phonons, permittivity and Born charges with their ground state (14 atoms, 48 k-points, further k-points of its own for the field's response): 32 s on 16 vCPUs (AMD EPYC).", "pydefect, finite-size charge corrections, 58 runs: 2 to 3 s each on 4 vCPUs, summing to 2.3 min.", "Its runs, timed or not, include those on the perfect crystal, and the semilocal search for the defect's structures."]}}